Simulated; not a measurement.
{"formula": "C11H6ClMnO4S", "space_group": "P-1", "property": "magnetic ground state among collinear orders", "method": {"name": "r²SCAN+rVV10", "program": "dft", "known_error": "On insulators without a U in our tests, it told rightly whether a magnet has a net moment or is an antiferromagnet in 124 of 135, missed measured ordered moments by 0.4 μB on average, and gave an order to 9 of 22 that really have none. Its competing phases and elements may have used any of our builds. Put on one zero, their energies agreed within 0.13 meV per atom in nine of ten, but about one magnetic run in fifty ended in another state."}, "notes": ["In a crystal of molecules, the gap in r²SCAN+rVV10 was typically 35 to 45% narrower than by G₀W₀ in our tests."], "structure": {"cell": {"a": 6.853, "b": 9.144, "c": 10.106, "alpha": 99.23, "beta": 107.77, "gamma": 92.97}, "sites": [["Mn", "2i", 0.1831, 0.1653, 0.0597], ["H", "2i", 0.1263, 0.9289, 0.297], ["H", "2i", 0.1305, 0.0717, 0.7009], ["H", "2i", 0.1447, 0.5954, 0.4238], ["H", "2i", 0.2441, 0.8091, 0.6236], ["H", "2i", 0.3854, 0.0985, 0.4751], ["H", "2i", 0.4858, 0.3132, 0.6744], ["C", "2i", 0.0003, 0.9976, 0.2932], ["C", "2i", 0.0074, 0.7331, 0.0522], ["C", "2i", 0.0299, 0.6628, 0.447], ["C", "2i", 0.0633, 0.1293, 0.4115], ["C", "2i", 0.0842, 0.7829, 0.5585], ["C", "2i", 0.1759, 0.3704, 0.6357], ["C", "2i", 0.2478, 0.3206, 0.205], ["C", "2i", 0.2686, 0.1659, 0.4958], ["C", "2i", 0.3267, 0.2861, 0.6082], ["C", "2i", 0.3577, 0.0569, 0.17], ["C", "2i", 0.3789, 0.2304, 0.9925], ["O", "2i", 0.1202, 0.6674, 0.1216], ["O", "2i", 0.2962, 0.42, 0.2974], ["O", "2i", 0.4657, 0.9911, 0.2432], ["O", "2i", 0.5046, 0.2699, 0.9491], ["S", "2i", 0.0945, 0.9451, 0.8796], ["Cl", "2i", 0.2442, 0.5192, 0.777]], "relaxed_in": "r²SCAN+rVV10", "starting_structure": "a measured one from the Crystallography Open Database"}, "values": {"magnetic_order": "none", "kind_of_order_is_decided_in_this_method": true, "net_moment_μB_per_formula_unit": 0.0}, "ground_state": {"method": "r²SCAN+rVV10", "program": "dft", "energy_above_hull_meV_per_atom": 314}, "notes_on_the_results": {"notes": ["No moments survive from a start with parallel spins."]}}